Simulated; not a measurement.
{"material": "amorphous SiO₂/largely crystalline HfO₂ with an oxide layer of 50% Nb and 50% Tm", "family": "dipole layers between amorphous silica and largely crystalline hafnia", "design": {"dopant": "Tm", "codopant": "Nb", "share": 50}, "added_cations_1e14_per_cm2": {"Nb": 3.63, "Tm": 3.63}, "method": "Learned potentials made this structure. NEP89 quenched the two films, and PET-MAD relaxed them, and then, with every mass set to 25 u, melted the middle of the stack at 5000 K, held it at 3200 K for 4.5 ps, cooled it to 1400 K in 9 ps and then to 100 K, and relaxed it. r²SCAN in our DFT code at 500 eV (PAW, Γ point, dipole correction) then relaxed it for up to 12 steps, towards 0.12 eV/Å. Atoms tagged 0 stayed where the potentials put them, and those tagged 2 moved as one body. The undoped stacks' and crystalline oxides' values were calculated beforehand in our DFT code, with the same PAW files. A threshold shift is the vacuum step of a blank, which is the same stack with a layer of HfO₂, less this stack's. The learned potential is poor for open 4f shells, so it melted Lu in place of Tm, and only the DFT relaxation tells the two apart. There Tm is trivalent, with its 4f electrons held in the core, so their levels are left out of the gap.", "check_against_measurements": "This method missed its check: for six elements, differences between mean shifts were 0.32 V off, where 0.25 was allowed and predicting no change gives 0.44. That supports a large change's direction, and not its size. The other quantities are unchecked. No measured shift was compared for Nb. No measured shift was compared for Tm.", "limits": "There is no silicon channel, gate metal or fixed charge, and the layer was put at the interface by hand. The potentials have no explicit long-range electrostatics. PET-MAD's energies favour large dipoles more than r²SCAN's do, so it probably exaggerates differences between layers. The slab's free faces can set its gap. The melt's height is fixed by an assumed volume for each oxide, which the added thickness mostly repeats.", "note": "This is one small glass. Its step scatters from glass to glass by 0.6 to 1.2 V, depending on the layer, so only the mean of many is a prediction. A state's shares are as our DFT code divides it among the atoms, and another division would give other shares.", "caution": "Some of these results are doubtful; see the notes after them.", "zero_of_the_shifts": "The blank only adds HfO₂ to HfO₂, which should shift nothing, yet its vacuum step lies 0.26 ± 0.05 V from that of the stack with no layer, for an unknown cause. So the zero of these shifts is unsure by about that much, and those from the blank were mostly more negative than the measured ones. This layer's mean shift is negative from the blank and positive from the stack with no layer, so the calculation doesn't show which way it moves a threshold.", "threshold_shift_of_all_cells_V": {"mean": -0.153, "standard_error": 0.073, "cells": 128, "mean_from_the_stack_with_no_layer": 0.112}, "r2SCAN": {"vacuum_step_hafnia_less_silica_eV": -1.272, "slab_gap_eV": 3.267, "highest_filled_state_shares": {"Si": 0.0, "O": 0.95, "Hf": 0.05, "Tm": 0.0, "Nb": 0.0}, "lowest_empty_state_shares": {"Si": 0.0, "O": 0.35, "Hf": 0.18, "Tm": 0.01, "Nb": 0.45}, "threshold_shift_V": -0.201, "largest_force_left_eV_per_angstrom": 0.11, "dopants": {"Nb": {"effective_coordination_number": 4.43, "oxygen_bond_angstrom": 1.887, "share_of_its_oxygens_on_Si": 0.32, "share_of_its_oxygens_on_Hf": 0.58}, "Tm": {"effective_coordination_number": 5.04, "oxygen_bond_angstrom": 2.168, "share_of_its_oxygens_on_Si": 0.28, "share_of_its_oxygens_on_Hf": 0.61}}, "Si_O_Si_bridges": 41, "oxygens_on_one_Si": 14, "O_O_bonds": 0}, "structure_from_the_learned_potentials": {"cell_angstrom": [10.5, 10.5, 29.0], "elements": "Si Si O O O O O Si O O Si O O O Si O O O Si O O Si Si O O O O Si O O O O Si O Si O Si O Si O O O O O Si O Si Si Si O O Si Si O O O O O O Si O O O O O Si O Si Si O Si O O O O Hf O Hf Hf Hf O O O O O O Hf Hf Hf O O O Hf Hf Hf O O O O O Hf O O O O Hf Hf O O Hf O Hf O O O Hf Hf O O O Hf Hf O O Hf O Hf Hf O Hf O Hf O O O O O O O O O O O O Tm O O Nb Nb O O Tm Tm O Nb O O O O O O O Nb O O Tm O O", "tags": "000111010100000011001001000110110001111011011111100000000101101100010110222122122112112112122112112122221111222212121212121111222122111111112222111111111111111111111111", "positions_angstrom": [[7.484, 8.54, 5.998], [7.099, 0.85, 5.986], [1.597, 6.34, 5.656], [7.058, 1.288, 11.806], [8.347, 7.139, 9.854], [8.733, 9.806, 11.62], [4.735, 9.194, 8.664], [9.953, 7.055, 9.672], [6.748, 2.186, 5.12], [0.262, 0.713, 10.786], [2.865, 2.581, 6.123], [6.34, 3.605, 7.23], [8.898, 7.745, 6.044], [1.711, 3.65, 5.686], [1.023, 4.974, 6.297], [5.766, 0.5, 6.886], [2.581, 4.691, 13.706], [6.235, 7.296, 11.325], [5.43, 6.338, 5.761], [4.28, 2.982, 5.483], [5.064, 2.203, 10.433], [6.027, 9.98, 8.136], [9.657, 0.68, 7.816], [4.27, 5.0, 19.72], [5.428, 6.012, 7.376], [2.886, 7.628, 7.612], [1.308, 4.886, 7.899], [4.203, 3.425, 11.066], [10.443, 5.764, 10.573], [9.919, 5.189, 6.105], [6.648, 0.405, 9.311], [8.741, 0.995, 13.762], [6.574, 5.019, 8.013], [10.076, 2.051, 8.611], [5.82, 3.424, 5.69], [9.721, 3.212, 11.033], [5.955, 0.88, 10.695], [3.664, 7.123, 12.174], [0.397, 5.217, 17.677], [6.456, 7.503, 5.332], [1.515, 2.946, 9.866], [8.061, 5.291, 11.645], [7.07, 8.876, 7.546], [6.065, 3.05, 17.538], [7.208, 6.243, 10.618], [6.508, 5.142, 9.617], [7.88, 0.206, 12.702], [2.722, 3.108, 13.66], [9.838, 9.886, 10.472], [3.097, 2.569, 7.722], [2.08, 8.963, 5.526], [1.762, 10.338, 6.357], [2.645, 7.499, 6.008], [8.332, 1.097, 7.006], [2.472, 10.2, 7.8], [7.482, 9.965, 5.186], [10.321, 6.966, 8.056], [2.61, 8.849, 10.022], [4.007, 6.961, 5.318], [9.584, 4.742, 11.543], [1.144, 9.524, 13.593], [2.395, 1.121, 5.602], [9.383, 10.03, 8.929], [3.542, 4.233, 9.764], [0.201, 0.15, 6.686], [9.241, 6.435, 6.935], [7.943, 5.784, 7.626], [0.128, 2.215, 10.12], [3.154, 8.936, 8.534], [0.065, 8.381, 10.499], [2.359, 3.729, 8.727], [5.884, 4.93, 5.034], [5.603, 4.125, 21.95], [5.606, 7.625, 21.943], [8.131, 0.632, 22.144], [1.083, 1.84, 18.444], [8.128, 7.63, 22.141], [4.347, 0.625, 23.527], [6.097, 0.46, 19.76], [9.596, 4.127, 23.539], [2.877, 7.622, 22.134], [2.051, 0.178, 18.449], [7.738, 5.431, 15.153], [0.356, 0.638, 21.946], [2.06, 5.566, 17.638], [1.01, 9.335, 20.393], [4.348, 4.123, 23.533], [0.714, 8.781, 15.377], [5.082, 7.131, 19.739], [5.637, 2.377, 23.907], [1.359, 0.152, 15.855], [0.352, 4.125, 21.956], [9.597, 7.628, 23.528], [4.262, 5.746, 13.36], [6.264, 4.405, 19.303], [3.197, 2.371, 23.962], [5.291, 9.116, 19.233], [3.799, 9.423, 13.224], [0.388, 9.38, 23.89], [1.87, 2.466, 20.244], [1.765, 9.376, 22.423], [0.354, 7.624, 21.945], [2.881, 0.628, 22.137], [3.198, 9.373, 23.948], [9.749, 9.111, 18.676], [8.297, 2.454, 18.214], [2.438, 4.3, 19.587], [5.61, 7.219, 13.993], [8.447, 5.883, 23.961], [9.6, 0.629, 23.53], [5.607, 0.635, 21.948], [1.761, 2.375, 22.436], [9.424, 9.819, 15.907], [5.636, 9.376, 23.895], [3.207, 7.792, 19.119], [7.013, 5.878, 22.432], [3.654, 9.646, 17.949], [8.128, 4.128, 22.153], [9.696, 1.433, 19.446], [3.198, 5.878, 23.958], [9.664, 10.241, 20.416], [7.015, 9.38, 22.431], [6.835, 9.601, 13.348], [4.577, 0.986, 18.622], [4.375, 2.196, 16.89], [1.638, 5.976, 20.292], [4.345, 7.622, 23.522], [1.76, 5.872, 22.435], [8.449, 9.379, 23.959], [1.161, 7.7, 19.216], [0.387, 5.88, 23.907], [7.013, 2.379, 22.438], [7.64, 9.668, 20.316], [9.85, 2.081, 16.98], [4.358, 8.073, 16.624], [7.354, 0.536, 17.969], [6.734, 6.008, 20.378], [2.126, 7.238, 14.882], [6.914, 2.356, 20.068], [10.252, 6.552, 18.247], [8.449, 2.378, 23.966], [5.636, 5.877, 23.899], [0.389, 2.375, 23.91], [2.877, 4.124, 22.15], [2.16, 8.523, 11.96], [4.101, 0.278, 16.251], [10.057, 4.806, 13.106], [9.469, 5.619, 14.726], [3.04, 6.775, 16.396], [5.253, 10.029, 11.246], [3.208, 2.657, 12.15], [2.907, 0.407, 14.446], [10.3, 1.35, 15.023], [4.983, 4.482, 12.027], [8.423, 9.521, 17.418], [0.471, 3.93, 18.626], [8.113, 4.319, 18.52], [10.45, 4.859, 16.148], [2.766, 2.938, 17.771], [9.785, 7.391, 14.736], [1.71, 8.276, 17.189], [3.79, 2.5, 14.81], [5.401, 8.601, 12.554], [4.29, 5.586, 15.587], [1.443, 2.16, 13.956], [6.187, 6.68, 16.066], [5.734, 6.152, 18.1], [7.405, 8.147, 16.996]]}, "structure_after_r2SCAN": {"cell_angstrom": [10.5, 10.5, 29.0], "elements": "Si Si O O O O O Si O O Si O O O Si O O O Si O O Si Si O O O O Si O O O O Si O Si O Si O Si O O O O O Si O Si Si Si O O Si Si O O O O O O Si O O O O O Si O Si Si O Si O O O O Hf O Hf Hf Hf O O O O O O Hf Hf Hf O O O Hf Hf Hf O O O O O Hf O O O O Hf Hf O O Hf O Hf O O O Hf Hf O O O Hf Hf O O Hf O Hf Hf O Hf O Hf O O O O O O O O O O O O Tm O O Nb Nb O O Tm Tm O Nb O O O O O O O Nb O O Tm O O", "tags": "000111010100000011001001000110110001111011011111100000000101101100010110222122122112112112122112112122221111222212121212121111222122111111112222111111111111111111111111", "positions_angstrom": [[7.484, 8.54, 5.998], [7.099, 0.85, 5.986], [1.597, 6.34, 5.656], [6.973, 1.293, 11.79], [8.343, 7.144, 9.821], [8.69, 9.833, 11.598], [4.735, 9.194, 8.664], [9.945, 7.068, 9.66], [6.748, 2.186, 5.12], [0.242, 0.729, 10.788], [2.865, 2.581, 6.123], [6.34, 3.605, 7.23], [8.898, 7.745, 6.044], [1.711, 3.65, 5.686], [1.023, 4.974, 6.297], [5.766, 0.5, 6.886], [2.581, 4.643, 13.571], [6.217, 7.294, 11.232], [5.43, 6.338, 5.761], [4.28, 2.982, 5.483], [5.039, 2.174, 10.301], [6.027, 9.98, 8.136], [9.657, 0.68, 7.816], [4.292, 4.87, 19.551], [5.428, 6.012, 7.376], [2.886, 7.628, 7.612], [1.308, 4.886, 7.899], [4.212, 3.384, 10.986], [10.453, 5.781, 10.554], [9.919, 5.189, 6.105], [6.674, 0.371, 9.313], [8.61, 1.005, 13.749], [6.574, 5.019, 8.013], [10.076, 2.051, 8.611], [5.82, 3.424, 5.69], [9.678, 3.227, 10.968], [5.915, 0.867, 10.652], [3.682, 7.032, 12.027], [0.407, 5.08, 17.543], [6.456, 7.503, 5.332], [1.513, 2.954, 9.864], [8.074, 5.328, 11.635], [7.07, 8.876, 7.546], [6.089, 2.952, 17.407], [7.215, 6.239, 10.581], [6.529, 5.109, 9.612], [7.792, 0.198, 12.673], [2.726, 3.06, 13.556], [9.818, 9.903, 10.475], [3.097, 2.569, 7.722], [2.08, 8.963, 5.526], [1.762, 10.338, 6.357], [2.645, 7.499, 6.008], [8.332, 1.097, 7.006], [2.472, 10.2, 7.8], [7.482, 9.965, 5.186], [10.321, 6.966, 8.056], [2.586, 8.816, 10.011], [4.007, 6.961, 5.318], [9.584, 4.748, 11.501], [1.077, 9.513, 13.491], [2.395, 1.121, 5.602], [9.386, 10.03, 8.925], [3.542, 4.246, 9.73], [0.201, 0.15, 6.686], [9.241, 6.435, 6.935], [7.943, 5.784, 7.626], [0.125, 2.222, 10.112], [3.154, 8.936, 8.534], [0.032, 8.39, 10.506], [2.353, 3.73, 8.716], [5.884, 4.93, 5.034], [5.631, 3.987, 21.78], [5.633, 7.488, 21.773], [8.158, 0.494, 21.974], [1.137, 1.694, 18.255], [8.156, 7.492, 21.971], [4.374, 0.487, 23.357], [6.121, 0.329, 19.605], [9.624, 3.99, 23.369], [2.904, 7.484, 21.964], [2.086, 0.03, 18.344], [7.699, 5.305, 15.018], [0.384, 0.5, 21.776], [2.061, 5.447, 17.456], [1.038, 9.196, 20.233], [4.376, 3.985, 23.363], [0.704, 8.725, 15.266], [5.084, 6.992, 19.579], [5.664, 2.239, 23.737], [1.386, 0.1, 15.762], [0.38, 3.988, 21.786], [9.624, 7.491, 23.358], [4.273, 5.683, 13.24], [6.299, 4.276, 19.166], [3.225, 2.233, 23.792], [5.295, 8.996, 19.105], [3.725, 9.293, 13.147], [0.416, 9.242, 23.72], [1.9, 2.312, 20.084], [1.793, 9.238, 22.253], [0.382, 7.486, 21.776], [2.908, 0.49, 21.967], [3.226, 9.235, 23.778], [9.762, 8.983, 18.511], [8.339, 2.33, 18.094], [2.462, 4.148, 19.452], [5.597, 7.167, 13.876], [8.475, 5.746, 23.791], [9.628, 0.491, 23.361], [5.635, 0.498, 21.778], [1.789, 2.238, 22.266], [9.429, 9.754, 15.762], [5.664, 9.238, 23.725], [3.216, 7.665, 18.933], [7.04, 5.74, 22.262], [3.698, 9.548, 17.802], [8.156, 3.991, 21.983], [9.752, 1.274, 19.289], [3.226, 5.74, 23.789], [9.696, 10.1, 20.262], [7.043, 9.242, 22.261], [6.765, 9.568, 13.287], [4.618, 0.872, 18.459], [4.418, 2.093, 16.743], [1.673, 5.839, 20.131], [4.373, 7.485, 23.352], [1.788, 5.735, 22.265], [8.477, 9.241, 23.789], [1.178, 7.558, 19.073], [0.415, 5.742, 23.737], [7.04, 2.241, 22.268], [7.667, 9.543, 20.138], [9.886, 1.972, 16.85], [4.358, 7.97, 16.484], [7.356, 0.442, 17.811], [6.756, 5.886, 20.217], [2.125, 7.193, 14.688], [6.954, 2.223, 19.934], [10.264, 6.415, 18.112], [8.477, 2.24, 23.796], [5.664, 5.739, 23.729], [0.416, 2.237, 23.74], [2.905, 3.986, 21.98], [2.086, 8.369, 11.925], [4.126, 0.185, 16.096], [10.104, 4.769, 13.041], [9.438, 5.529, 14.651], [3.006, 6.698, 16.23], [5.184, 10.036, 11.21], [3.222, 2.596, 12.055], [2.907, 0.362, 14.31], [10.287, 1.26, 14.886], [5.028, 4.403, 11.954], [8.434, 9.432, 17.278], [0.517, 3.792, 18.488], [8.159, 4.19, 18.405], [10.417, 4.706, 16.032], [2.818, 2.818, 17.643], [9.779, 7.298, 14.709], [1.692, 8.157, 17.026], [3.799, 2.454, 14.697], [5.352, 8.558, 12.461], [4.275, 5.517, 15.446], [1.446, 2.116, 13.846], [6.177, 6.596, 15.936], [5.77, 6.038, 17.957], [7.41, 8.066, 16.845]]}, "notes_on_the_results": {"known_limit": "Where our DFT code holds a lanthanide's 4f shell in the core, it uses pslibrary's PAW files with an added f projector. That projector was set by agreement with VASP, so a repeat in VASP isn't wholly independent. "}, "run_times": ["melt and quench of 2 cells with the learned potential PET-MAD, 64 runs (168 atoms): 2,195 to 6,364 s each on 4 vCPUs (AMD EPYC, Intel Xeon).", "r²SCAN relaxation in our DFT code, 128 runs (168 atoms): 156 to 834 s each on 16 vCPUs (AMD EPYC, Intel Xeon).", "HSE06 single point in our DFT code, 4 runs (168 atoms): 662 to 961 s each on 16 vCPUs (AMD EPYC)."]}